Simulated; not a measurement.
{"formula": "Cu2SiSe2S", "space_group": "Cmc2_1", "property": "refractive index and optical absorption", "method": {"name": "r²SCAN by independent particles, moved to HSE06's gap, without excitons, local fields, phonons or spin–orbit coupling", "program": "dft", "known_error": "In our tests on 54 crystals with direct gaps over 1.2 eV, it missed the refractive index measured below the gap by 3% on average, while Abbe numbers were about a quarter too high, and absorption near the edge was often only half the measured."}, "notes": ["The onsets share the error of HSE06's gap. In our tests on 80 compounds of Cu or Ag, HSE06 missed the measured gap by 0.35 eV on average, and was usually too narrow.", "The remaining notes are on the crystal's structure and ground state.", "r²SCAN puts Cu's and Ag's filled d levels too high, so such a compound's gap is typically 0.6 to 1.1 eV too narrow, and can close."], "caution": "Some of these results are doubtful; see the notes after them.", "structure": {"cell": {"a": 11.426, "b": 6.575, "c": 6.224}, "sites": [["Cu", "8b", 0.1507, 0.1731, 0], ["Si", "4a", 0, 0.3394, 0.4856], ["Se", "8b", 0.1636, 0.1768, 0.3826], ["S", "4a", 0, 0.3485, 0.8522]], "relaxed_in": "r²SCAN", "starting_structure": "a calculated one, made by putting other elements into a structure from the Materials Project or the Crystallography Open Database and relaxing it with the learned potential PET-OMat"}, "values": {"refractive_index_at_long_wavelengths": 2.83, "electronic_permittivity": 8.01, "refractive_index_at_589_nm": 3.28, "refractive_index_at_589_nm_by_polarisation": {"along a": 3.29, "along b": 3.11, "along c": 3.43}, "birefringence_at_long_wavelengths": 0.137, "birefringence_at_589_nm": 0.322, "abbe_number": null, "onset_of_direct_absorption_at_1_per_μm_eV": 2.15, "onset_above_band_gap_eV": 0.26, "onset_of_direct_absorption_at_10_per_μm_eV": 2.6, "direct_absorption_at_589_nm_per_μm": 0.22, "efficiency_of_an_ideal_solar_cell_0.5_μm_thick_by_direct_absorption_percent": 16.8}, "ground_state": {"method": "r²SCAN", "program": "dft", "energy_above_hull_meV_per_atom": 32, "magnetic_order": "none"}, "notes_on_the_results": {"notes": ["Every transition is moved up by 0.79 eV, which makes the least direct gap 2.10 eV, as in HSE06. The band gap in HSE06 is 1.89 eV, and without phonons nothing is absorbed between the two.", "The transition across r²SCAN's least direct gap, at Γ, is allowed: its Kane energy 2|p|²/m is 2.4 eV, as a mean over polarisations (3.6 along a, 3.6 along b and 0.00 along c). That is summed over the 2 transitions within about 0.03 eV of the lowest. Another strong transition lies only 0.05 eV higher, and isn't counted.", "The polarisations' onsets lie close together: their spread, from where one reaches 1 per μm to where all do, is 0.02 eV.", "Up to 9 eV, the mean ε₂, smoothed, has peaks of 5.8 at 2.8 eV, 9.6 at 4.4 eV and 8.8 at 7.9 eV.", "Light of 589 nm lies above the direct gap, so the index there is the real part of a complex one, which we haven't tested and which can change fast with the wavelength. The mean index rises by 0.4536 from 656 to 486 nm, for an Abbe number of 5.0, which doesn't count, since the crystal absorbs at or near those wavelengths.", "Sunlight (AM1.5G) offers 17.3 mA/cm² above the band gap of 1.89 eV, of which a film 500 nm thick on a mirror, with no reflection at its front, absorbs 11.6. With only the radiative loss of a perfect absorber with that gap, a film's efficiency would be 16.8%.", "The remaining notes are on the crystal's structure and ground state.", "Another structure of this formula, one from our own calculations in space group Cc, lies 22 meV per atom below the crystal."]}, "run_times": {"this_property": ["HSE06 single point with band energies (12 atoms, 64 k-points, bands at 3 k-points): 2.5 min on 16 vCPUs (Intel Xeon).", "r²SCAN single point with independent-particle optics, 2 runs (12 atoms, 72 k-points): 13 s (1 k-point for the optics, 18 empty bands) and 3.4 min (46 empty bands) on 4 vCPUs (AMD EPYC).", "Together these used 55 vCPU-minutes."]}}